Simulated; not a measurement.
{"formula": "BaCrO4", "space_group": "Pnma", "property": "relaxed structure and ground state", "method": {"name": "HSEsol", "program": "dft", "in_general": "The crystal is relaxed with density functional theory in a plane-wave PAW code, using HSEsol, a hybrid of PBEsol with a quarter of exact exchange at short range, with spin. DFT starts from a learned potential's guess (PET-MAD or PET-OMat) where that lies near the starting structure, and from the starting structure too where the guess goes far. A few collinear magnetic orders are tried wherever a moment survives, and the relaxation keeps the starting symmetry unless such an order lowers it. All this is at 0 K, for perfectly ordered crystals, without zero-point energy, spin–orbit coupling, a Hubbard U or long-range dispersion forces. Here r²SCAN relaxes each crystal first and searches its magnetic orders. HSEsol then relaxes it again on a coarser k-mesh, and its energy is corrected to the usual mesh by the change that r²SCAN shows between the two. In HSE06, where we tested it, that leaves an error of about 2 meV per atom in an insulator, and up to 20 in a metal. Where both functionals give a crystal no moments and a gap of over 0.15 eV, and r²SCAN shows that the coarser mesh displaces its structure, that is corrected in the same way.", "caveats": ["HSEsol keeps HSE06's screening length, which HSE06's authors chose partly by its agreement with 13 solids' measured band gaps, and this crystal may have been among them."]}, "structure": {"cell": {"a": 8.985, "b": 5.478, "c": 7.254}, "sites": [["Ba", "4c", 0.1834, 0.25, 0.155], ["Cr", "4c", 0.0577, 0.25, 0.6938], ["O", "4c", 0.1808, 0.25, 0.5325], ["O", "4c", 0.3903, 0.25, 0.8844], ["O", "8d", 0.0818, 0.0096, 0.8218]], "relaxed_in": "HSEsol", "starting_structure": "a calculated one from the Materials Project", "before_relaxation": {"space_group": "Pnma", "cell": {"a": 9.153, "b": 5.537, "c": 7.364}, "sites": [["Ba", "4c", 0.1839, 0.25, 0.1549], ["Cr", "4c", 0.0573, 0.25, 0.6943], ["O", "4c", 0.1804, 0.25, 0.5324], ["O", "4c", 0.3895, 0.25, 0.8832], ["O", "8d", 0.0817, 0.0083, 0.8226]]}}, "values": {"volume_Å3_per_atom": 14.88, "density_g_per_cm3": 4.71, "formation_energy_eV_per_atom": -2.322, "band_gap_eV": 4.54, "least_direct_gap_eV": 4.57, "magnetic_order": "none"}, "notes_on_the_results": {"notes": ["Relaxed BaCrO₄: space group Pnma, 24 atoms in the primitive cell, 14.88 Å³ per atom, 4.71 g/cm³", "Neighbours: Ba has 12 O at 2.70 to 3.27 Å. Cr has 4 O (2 at 1.61 and 2 at 1.63 Å) [CrO₄ tetrahedron]. O1 has 1 Cr at 1.61 Å and 3 Ba (1 at 2.74 and 2 at 3.13 Å). O2 has 1 Cr at 1.61 Å and 3 Ba (1 at 2.70 and 2 at 3.27 Å). O3 has 1 Cr at 1.63 Å and 3 Ba (1 at 2.78, 1 at 2.82 and 1 at 2.90 Å). The shortest Ba–Cr distance is 3.53 Å.", "Formation energy: −2.322 eV per atom, from bcc Ba (space group Im-3m), antiferromagnetic bcc Cr (space group Im-3m) and O₂ molecules.", "Magnetism: no moments. No lower state with moments came from a search in r²SCAN, or from a start with high spins in HSEsol.", "r²SCAN had relaxed the crystal to 15.40 Å³ per atom.", "Band gap (HSEsol): 4.54 eV, indirect, from the zone-boundary point k = (0.5, 0, 0.5) to Γ. The least direct gap is 4.57 eV, at Γ. On this structure r²SCAN's gap is 3.41 eV, and its least direct gap is 3.44 eV. Here k is in the reciprocal axes of the conventional cell."]}, "run_times": {"this_calculation": ["r²SCAN single point, 3 runs (24 atoms): from 9 s (12 k-points) to 93 s (24 k-points, spin-polarised) on 4 vCPUs (Intel Xeon), summing to 2.4 min.", "r²SCAN single point (24 atoms, 120 k-points): 12 s on 16 vCPUs (Intel Xeon).", "r²SCAN relaxation (24 atoms, 24 k-points, 8 steps): 22 s on 16 vCPUs (AMD EPYC).", "HSEsol single point, 3 runs (24 atoms, 12 k-points): from 47 s to 98 s (spin-polarised) on 16 vCPUs (AMD EPYC), summing to 3.9 min.", "PBEsol+U single point (24 atoms, 8 k-points, spin-polarised): 22 s on 4 vCPUs (Intel Xeon).", "HSEsol relaxation (24 atoms, 12 k-points, 8 steps): 4.0 min on 16 vCPUs (AMD EPYC).", "r²SCAN single point with band energies, 2 runs (24 atoms, 36 k-points): 12 s (bands at 22 k-points) and 17 s (bands at 56 k-points) on 16 vCPUs (Intel Xeon).", "HSEsol single point with band energies (24 atoms, 16 k-points, bands at 1 k-point): 57 s on 16 vCPUs (AMD EPYC).", "Together these used 2.8 vCPU-hours."]}}